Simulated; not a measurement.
{"formula": "Ca5Ga2Ge5", "space_group": "C2/m", "property": "relaxed structure and formation energy", "method": {"name": "r²SCAN", "program": "dft", "known_error": "On alloys and other crystals with few anions or none in our tests, it missed measured formation enthalpies by 0.05 eV per atom and volumes by 1.5% on average. Its competing phases and elements may have used any of our builds. Put on one zero, their energies agreed within 0.13 meV per atom in nine of ten, but about one magnetic run in fifty ended in another state."}, "notes": ["A learned potential took the relaxation's first steps, and DFT finished it. No distortion of lower symmetry was looked for, except any that an order of spins or orbitals brings, so the crystal may be unstable against one.", "The hull is built from a list of measured and predicted phases of these elements, in the same method. Most of those were relaxed by a learned potential and then loosely by DFT, which in a few left the potential's cell as it was.", "The states at the Fermi level are averaged over about 0.1 eV.", "A label such as Ca1 counts that element's sites, in the structure's order.", "The formation energy is relative to fcc Ca, α-Ga and diamond Ge.", "Our list of phases has no other structure of this formula, so none was compared."], "values": {"formation_energy_eV_per_atom": -0.573, "energy_above_hull_meV_per_atom": 115, "cohesive_energy_eV_per_atom": 3.53, "band_gap_eV": 0.0, "states_at_fermi_level_per_eV_per_atom": 0.32, "unenhanced_sommerfeld_coefficient_mJ_per_K2_per_mol_of_atoms": 0.76, "density_g_per_cm3": 4.09, "volume_Å3_per_atom": 23.76, "magnetic_order": "none", "dimensions_of_bonding": 3, "is_polar": false, "nearest_neighbours_Å": {"Ga–Ge": 2.44, "Ge–Ge": 2.91, "Ca–Ge": 3.04, "Ca–Ga": 3.11}, "neighbours": {"Ca1": "4 Ga at 3.11 Å and 6 Ge (2 at 3.15 and 4 at 3.37 Å)", "Ca2": "7 Ge at 3.09 to 3.20 Å, 3 Ga (2 at 3.13 and 1 at 3.20 Å) and 1 Ca at 3.56 Å", "Ca3": "7 Ge (5 at 3.04 to 3.23 and 2 at 3.65 Å), 1 Ga at 3.20 Å and 4 Ca (1 at 3.56, 2 at 3.82 and 1 at 3.90 Å)", "Ga": "3 Ge (1 at 2.44 and 2 at 2.53 Å) and 6 Ca (2 at 3.11, 2 at 3.13 and 2 at 3.20 Å)", "Ge1": "2 Ge at 2.91 Å and 8 Ca (4 at 3.09 and 4 at 3.65 Å) [2 more Ge at 3.32 Å]", "Ge2": "2 Ga at 2.53 Å (113° apart), 1 Ge at 2.91 Å and 6 Ca at 3.07 to 3.20 Å", "Ge3": "1 Ga at 2.44 Å, 7 Ca at 3.04 to 3.37 Å and 1 Ge at 3.32 Å"}, "lowest_mixture_of_other_formulas": [{"formula": "CaGe", "space_group": "Cmcm", "share_of_atoms": 0.5, "formation_energy_eV_per_atom": -0.757, "structure_is_from": "the Materials Project"}, {"formula": "CaGaGe", "space_group": "P6_3/mmc", "share_of_atoms": 0.5, "formation_energy_eV_per_atom": -0.619, "structure_is_from": "the Materials Project"}], "energy_above_that_mixture_meV_per_atom": 115}, "structure": {"cell": {"a": 15.222, "b": 4.233, "c": 11.585, "beta": 130.2}, "sites": [["Ca", "2a", 0, 0, 0], ["Ca", "4i", 0.1053, 0, 0.4261], ["Ca", "4i", 0.2007, 0, 0.8301], ["Ga", "4i", 0.3621, 0, 0.7428], ["Ge", "2d", 0, 0.5, 0.5], ["Ge", "4i", 0.2513, 0, 0.3155], ["Ge", "4i", 0.4432, 0, 0.1711]], "relaxed_in": "r²SCAN", "before_relaxation": {"source": "a calculated one from the Alexandria database", "space_group": "C2/m", "cell": {"a": 15.21, "b": 4.383, "c": 11.225, "beta": 129.65}, "sites": [["Ca", "2a", 0, 0, 0], ["Ca", "4i", 0.1026, 0, 0.4237], ["Ca", "4i", 0.199, 0, 0.8309], ["Ga", "4i", 0.3594, 0, 0.738], ["Ge", "2d", 0, 0.5, 0.5], ["Ge", "4i", 0.2536, 0, 0.3169], ["Ge", "4i", 0.4421, 0, 0.1704]]}}, "notes_on_the_results": {"notes": ["No moments survive from a start with parallel spins."]}, "run_times": {"relaxation_and_ground_state": ["The learned potential PET-MAD, first guess at the structure, which DFT may not use (12 atoms): 17 s on 4 vCPUs (AMD EPYC).", "r²SCAN single point, 2 runs (12 atoms): 9 s (120 k-points, light settings) and 13 s (40 k-points, spin-polarised) on 4 vCPUs (AMD EPYC).", "r²SCAN single point, 2 runs (12 atoms): 17 s (120 k-points, spin-polarised, light settings) and 24 s (375 k-points) on 16 vCPUs (Intel Xeon).", "r²SCAN relaxation (12 atoms, 160 k-points, 6 steps): 35 s on 16 vCPUs (Intel Xeon).", "r²SCAN single point with band energies (12 atoms, 180 k-points, bands at 225 k-points): 46 s on 16 vCPUs (Intel Xeon).", "Together these used 35 vCPU-minutes."]}}